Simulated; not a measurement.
{"formula": "NaSrMnH6", "space_group": "F-43m", "property": "relaxed structure and formation energy", "method": {"name": "r²SCAN", "program": "dft", "known_error": "On compounds other than oxides and halides in our tests, it missed measured formation enthalpies by 0.06 eV per atom and volumes by 1.6% on average. Its competing phases and elements may have used any of our builds. Put on one zero, their energies agreed within 0.13 meV per atom in nine of ten, but about one magnetic run in fifty ended in another state."}, "notes": ["A learned potential took the relaxation's first steps, and DFT finished it. No distortion of lower symmetry was looked for, except any that an order of spins or orbitals brings, so the crystal may be unstable against one.", "The hull is built from a list of measured and predicted phases of these elements, in the same method. Most of those were relaxed by a learned potential and then loosely by DFT, which in a few left the potential's cell as it was.", "In our tests the cohesive energies of 22 transition metals missed by 0.4 eV per atom on average, and a compound carries its elements' errors in proportion.", "The formation energy leaves out zero-point energy, which matters with so much hydrogen.", "Our list of phases has no other structure of this formula, so none was compared.", "Its gap is called direct or indirect in the zone of the magnetic cell, which is twice as large as the crystal's primitive cell and folds its bands.", "r²SCAN can choose the wrong magnetic order, or give one to a crystal that really has none."], "caution": "Some of these results are doubtful; see the notes after them.", "structure": {"cell": {"a": 7.4}, "sites": [["Na", "4a", 0, 0, 0], ["Sr", "4b", 0.5, 0.5, 0.5], ["Mn", "4c", 0.25, 0.25, 0.25], ["H", "24g", 0.0277, 0.25, 0.25]], "relaxed_in": "r²SCAN", "before_relaxation": {"source": "a calculated one, made by putting other elements into a structure from the Materials Project or the Crystallography Open Database and relaxing it with the learned potential PET-OMat", "space_group": "F-43m", "cell": {"a": 7.441}, "sites": [["Na", "4a", 0, 0, 0], ["Sr", "4b", 0.5, 0.5, 0.5], ["Mn", "4c", 0.25, 0.25, 0.25], ["H", "24g", 0.0272, 0.25, 0.25]]}}, "values": {"formation_energy_eV_per_atom": -0.349, "energy_above_hull_meV_per_atom": 0, "cohesive_energy_eV_per_atom": 2.58, "band_gap_eV": 0.77, "gap_is_direct": true, "least_direct_gap_eV": 0.77, "density_g_per_cm3": 2.81, "volume_Å3_per_atom": 11.26, "magnetic_order": "antiferromagnetic", "kind_of_order_is_decided_in_this_method": true, "net_moment_μB_per_formula_unit": 0.0, "dimensions_of_bonding": 3, "is_polar": false, "nearest_neighbours_Å": {"Mn–H": 1.65, "Na–H": 2.62, "Sr–H": 2.62}, "neighbours": {"Na": "12 H at 2.62 Å [NaH₁₂ cuboctahedron]", "Sr": "12 H at 2.62 Å [SrH₁₂ cuboctahedron]", "Mn": "6 H at 1.65 Å [MnH₆ octahedron]", "H": "1 Mn at 1.65 Å, 2 Na at 2.62 Å and 2 Sr at 2.62 Å"}, "shortest_distances_of_other_pairs_Å": {"Na–Mn": 3.2, "Sr–Mn": 3.2, "Na–Sr": 3.7}, "lowest_mixture_of_other_formulas": [{"formula": "Na3MnH7", "space_group": "P4_2/mnm", "share_of_atoms": 0.407, "formation_energy_eV_per_atom": -0.199, "structure_is_by_analogy": true}, {"formula": "SrMn2H6", "space_group": "P6/mmm", "share_of_atoms": 0.333, "formation_energy_eV_per_atom": -0.319, "structure_is_from": "our own calculations"}, {"formula": "SrH2", "space_group": "Pnma", "share_of_atoms": 0.222, "formation_energy_eV_per_atom": -0.661, "structure_is_from": "the Materials Project"}, {"formula": "H2", "share_of_atoms": 0.037}], "energy_above_that_mixture_meV_per_atom": -15}, "notes_on_the_results": {"notes": ["Through its 12 H, Na shares faces with 6 Sr and 4 Mn, and corners with 12 Na. Through its 12 H, Sr shares faces with 6 Na and 4 Mn, and corners with 12 Sr. Through its 6 H, Mn shares faces with 4 Na and 4 Sr.", "The formation energy is relative to bcc Na, fcc Sr (ferromagnetic in r²SCAN, unlike the real metal; the moments lower that metal by about 8 meV per Sr atom), antiferromagnetic δ-Mn (lower in r²SCAN than its usual form) and H₂ molecules.", "In its magnetic order, a distortion strains the crystal by up to 2.4% and shifts atoms by up to 0.05 Å, which is averaged out in the structure that is given.", "Without a U, the gap in r²SCAN of a compound with moments on an open d shell can be several times too narrow."]}, "run_times": {"relaxation_and_ground_state": ["r²SCAN single point, 11 runs (spin-polarised): from 7 s (9 atoms, 7×7×7 k-mesh, light settings) to 59 s (36 atoms, 128 k-points, light settings) on 4 vCPUs, summing to 4.2 min.", "r²SCAN relaxation (9 atoms, 7×7×7 k-mesh, spin-polarised, 4 steps): 13 s on 4 vCPUs (AMD EPYC 9R45).", "r²SCAN single point, 6 runs: from 3 s (9 atoms, 7×7×7 k-mesh, light settings) to 30 s (18 atoms, 216 k-points, spin-polarised, light settings) on 4 vCPUs, summing to 1.8 min.", "r²SCAN relaxation (18 atoms, 96 k-points, spin-polarised, 5 steps): 16 s on 4 vCPUs (Intel Xeon 6975P-C).", "r²SCAN single point with band energies, 2 runs (18 atoms, 245 k-points, spin-polarised): 18 s (bands at 77 k-points) and 44 s (bands at 3 k-points) on 4 vCPUs.", "Together these used 30 vCPU-minutes."]}}